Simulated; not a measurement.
{"formula": "Sr2La2MgRuO8", "space_group": "P4/mmm", "property": "magnetic ground state among collinear orders", "method": {"name": "r²SCAN", "program": "dft", "known_error": "On oxides and halides that come out as metals without a U in our tests, it told rightly whether a magnet has a net moment or is an antiferromagnet in 25 of 44, and gave moments to 32 of 38 that have no magnetic order. Its competing phases and elements may have used any of our builds. Put on one zero, their energies agreed within 0.13 meV per atom in nine of ten, but about one magnetic run in fifty ended in another state."}, "notes": ["The moments are spins alone, and a site's is that within a sphere whose radius is about 0.4 of its atom's shortest bond. That holds only a third to three quarters of a 4d or 5d ion's spin.", "A label such as O1 counts that element's sites, in the structure's order.", "Without a U, r²SCAN can turn an insulating oxide or halide with moments into a metal.", "r²SCAN can give a metal moments that are too large, or that the real one lacks, and can choose the wrong order."], "caution": "Some of these results are doubtful; see the notes after them.", "values": {"magnetic_order": "ferrimagnetic", "kind_of_order_is_decided_in_this_method": false, "net_moment_μB_per_formula_unit": 0.16, "magnetisation_T": 0.01, "site_moments_μB": {"Ru": [1.06, -0.9], "O1": [0.21, 0.06, -0.22], "O4": [0.03, -0.03]}, "spin_polarisation_at_fermi_level_percent": -50, "list_of_orders": [{"order": "parallel spins", "energy_meV_per_magnetic_atom": 0}, {"order": "spins opposed in none of the Ru–Ru pairs at 3.87 Å and all at 12.66 Å", "energy_meV_per_magnetic_atom": 0.0}, {"order": "the ground state's order (spins opposed in 1/4 of the Ru–Ru pairs at 3.87 Å and none at 12.66 Å)", "energy_meV_per_magnetic_atom": 0.9}, {"order": "spins opposed in half of the Ru–Ru pairs at 3.87 Å and all at 12.66 Å", "energy_meV_per_magnetic_atom": 58}, {"order": "spins opposed in all of the Ru–Ru pairs at 3.87 Å and none at 12.66 Å (0.6 μB on Ru)", "energy_meV_per_magnetic_atom": 104}]}, "structure": {"cell": {"a": 3.87, "c": 12.663}, "sites": [["Sr", "2g", 0, 0, 0.3553], ["La", "2h", 0.5, 0.5, 0.137], ["Mg", "1a", 0, 0, 0], ["Ru", "1d", 0.5, 0.5, 0.5], ["O", "2e", 0, 0.5, 0.5], ["O", "2f", 0, 0.5, 0], ["O", "2g", 0, 0, 0.1704], ["O", "2h", 0.5, 0.5, 0.3353]], "relaxed_in": "r²SCAN", "starting_structure": "a calculated one from the Alexandria database"}, "ground_state": {"method": "r²SCAN", "program": "dft", "energy_above_hull_meV_per_atom": 57}, "notes_on_the_results": {"notes": ["By their coarse meshes of k-points, the list's energies can be several meV off.", "The polarisation is averaged over about 0.1 eV, and is negative since it favours the minority spin.", "The magnetic order is undecided, since the lowest states are too close to rank with confidence. One of them has a net moment of 2.0 μB per formula unit, and the values are for another. Spins are opposed in 1/4 of the Ru–Ru pairs at 3.87 Å and in half at 5.47 Å. The pairs that O bridges at over 140° are Ru–O–Ru at 3.87 Å (180°), 1/4 opposed.", "This is the lowest state found from eight collinear starts. The list's distances and energies, per Ru, are from rougher runs with fewer k-points, on the structure relaxed from parallel spins. With the two compared states relaxed and with the full k-points, this state lies 2.8 meV per Ru below parallel spins. The list leaves out further states, from +58 up.", "In its magnetic order, a distortion strains the crystal by up to 0.2% and shifts atoms by up to 0.02 Å, which is averaged out in the structure that is given. Before that averaging, half of Ru has 6 O (1 at 1.92, 3 at 1.94 and 2 at 2.07 Å) and half has 6 O at 1.92 to 2.10 Å.", "The ground state leaves out spin–orbit coupling, which is strong on Ru, and can change or remove the moments, and with them the order and any gap."]}}